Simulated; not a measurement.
{"formula": "Ba4SiP4", "space_group": "P-43n", "property": "electric field gradients and quadrupole couplings", "method": {"name": "r²SCAN+rVV10", "program": "dft", "known_error": "In our tests on 74 crystals, 83 quadrupole couplings of various elements lay typically 10% from the measured ones, and within 25% four times in five, though small ones can be far off."}, "notes": ["The gradients are for atoms at rest. Vzz is the tensor's principal value of largest size. A coupling is the size of eQVzz/h, for the isotope's tabulated quadrupole moment Q (Stone, IAEA, INDC(NDS)-0833, 2021). A site's number counts its element's sites in the structure's order.", "The remaining notes are on the crystal's structure and ground state.", "The gap in r²SCAN+rVV10 is typically 20 to 30% too narrow, by our tests."], "values": {"sites": {"Ba1": {"Vzz_1e21_V_per_m2": -4.37, "asymmetry": 0.0, "Vzz_axis": "along ⟨111⟩ (towards a neighbouring Si)", "isotope": "137Ba", "quadrupole_coupling_size_MHz": 24.9, "highest_NQR_line_MHz": 12.5}, "Ba2": {"Vzz_1e21_V_per_m2": 2.73, "asymmetry": 0.1, "Vzz_axis": "at 31° to its shortest bond (to P)", "isotope": "137Ba", "quadrupole_coupling_size_MHz": 15.6, "highest_NQR_line_MHz": 7.8}, "Si1": {"Vzz_1e21_V_per_m2": 0.0}, "Si2": {"Vzz_1e21_V_per_m2": 0.23, "asymmetry": 0.0}, "P1": {"Vzz_1e21_V_per_m2": 6.32, "asymmetry": 0.0}, "P2": {"Vzz_1e21_V_per_m2": 6.63, "asymmetry": 0.07}}}, "structure": {"cell": {"a": 13.02}, "sites": [["Ba", "8e", 0.1462, 0.1462, 0.1462], ["Ba", "24i", 0.093, 0.3538, 0.8668], ["Si", "2a", 0, 0, 0], ["Si", "6c", 0.25, 0.5, 0], ["P", "8e", 0.3984, 0.3984, 0.3984], ["P", "24i", 0.101, 0.3462, 0.6086]], "relaxed_in": "r²SCAN+rVV10", "starting_structure": "a calculated one from the Materials Project"}, "ground_state": {"method": "r²SCAN+rVV10", "program": "dft", "energy_above_hull_meV_per_atom": 0, "magnetic_order": "none"}, "run_times": {"this_property": ["r²SCAN+rVV10 single point with electric field gradients (72 atoms, 3×3×3 k-mesh): 44 s on 16 vCPUs (AMD EPYC)."]}}